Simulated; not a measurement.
{"formula": "Mg2Si", "space_group": "Pnma", "property": "orbital make-up of the electronic states", "method": {"name": "r²SCAN, with Löwdin's projections of the states", "program": "our DFT code", "known_error": "In our tests on 61 crystals, our DFT code and VASP agreed within 0.05 eV on a centre and 1 point on a share nine times in ten, but another choice of orbitals often changes a share by 10 to 60% of itself, and typically moves a centre by 0.1 eV, or by 0.3 for an early metal's d and 0.7 for a metal's p."}, "notes": ["Our DFT code projects the states on free atoms' orbitals, made orthogonal by Löwdin's method, and our own script averages over energy, so counts and shares are approximate.", "A shell's centre is the mean energy of the middle 80% of its filled states, over all its element's atoms, and its marks are the means around their 10% and 90% points. Its count includes its share of the bonds, so a formally empty shell has one too.", "Energies are from the Fermi level, and states are counted down to −17 eV. A shell may have gaps between its marks, so its centre is a mean and needn't be a level. Weight in a distant band can pull a mark far out, and the centre too.", "Densities of states are of both spins, and are converged to about 5%, except beside narrow peaks and in dips. Those at the Fermi level are averaged over about 0.1 eV, so beside a steep edge they take in its tail.", "The rest of the states lies in shells that aren't named, such as most elements' outer s, or in no orbital, as between the atoms. Most metals' empty p shells aren't projected on, so their neighbours' counts and shares take in part of that weight."], "values": {"filled_shells": {"Si 3p": {"electrons_per_atom": 4.4, "centre_eV": -2.44, "lower_mark_eV": -4.7, "upper_mark_eV": -0.7}}, "states_at_the_fermi_level_per_eV_per_atom": 0.12, "mean_states_per_eV_per_atom_in_ranges_from_the_fermi_level": {"−1.5 to 0 eV": 0.37, "−0.3 to 0 eV": 0.17, "0 to 0.3 eV": 0.11, "0 to 1.5 eV": 0.24}, "shares_at_the_fermi_level_percent": {"Si 3p": 71, "the rest": 29}, "states_at_the_fermi_level_per_eV_per_atom_of_its_element": {"Si 3p": 0.26}}, "structure": {"cell": {"a": 6.993, "b": 4.197, "c": 7.992}, "sites": [["Mg", "4c", 0.0315, 0.25, 0.1661], ["Mg", "4c", 0.1402, 0.25, 0.5612], ["Si", "4c", 0.253, 0.25, 0.8759]], "relaxed_in": "r²SCAN", "starting_structure": "a calculated one from the Open Quantum Materials Database"}, "ground_state": {"method": "r²SCAN", "program": "our DFT code", "energy_above_hull_meV_per_atom": 89, "magnetic_order": "none"}, "notes_on_the_results": {"notes": ["Within 1.5 eV of the Fermi level the density of states, per eV and atom and averaged over about 0.1 eV, is highest (0.54) at the lower end of that range. Within 1.5 eV of the Fermi level it is lowest (0.099) at +0.10 eV.", "The remaining notes are on the crystal's structure and ground state.", "The crystal lies 89 meV per atom above another structure of this formula, a measured one (COD 1537740) in space group Fm-3m."]}, "run_times": {"this_property": ["Our DFT code, r²SCAN single point with density of states (12 atoms, 225 k-points, 1,440-point k-mesh for the density of states): 13 s on 16 vCPUs (AMD EPYC)."]}}